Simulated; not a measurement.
{"formula": "Pd3Pt6Ag", "space_group": "P-3m1", "property": "magnetic moments under pressure", "method": {"name": "r²SCAN, from cells of slightly less and more volume with the shape and atoms relaxed, at 0 K", "program": "dft", "known_error": "In our tests of r²SCAN on three strongly magnetic metals, the net moment's fall with pressure was within 12% of the measured one in two of them, but three times too small in YFe₂, and in 29 crystals whose d ln m/d ln V was 1 or more, another meta-GGA found no magnetic order in half, and typically differed by a factor of two in the rest."}, "notes": ["The values leave out spin–orbit coupling."], "caution": "The crystal's structure or ground state is in some doubt; see the notes after the results.", "structure": {"cell": {"a": 2.767, "c": 23.122}, "sites": [["Pd", "1a", 0, 0, 0], ["Pd", "2c", 0, 0, 0.2962], ["Pt", "2d", "1/3", "2/3", 0.098], ["Pt", "2d", "1/3", "2/3", 0.3962], ["Pt", "2d", "1/3", "2/3", 0.8021], ["Ag", "1b", 0, 0, 0.5]], "relaxed_in": "r²SCAN", "starting_structure": "a calculated one from the Alexandria database"}, "values": {"log_moment_slope_with_log_volume": 10.6, "hydrostatic_bulk_modulus_GPa": 218}, "ground_state": {"method": "r²SCAN", "program": "dft", "energy_above_hull_meV_per_atom": 17, "magnetic_order": "ferromagnetic", "kind_of_order_is_decided_in_this_method": false}, "notes_on_the_results": {"notes": ["With 2% less and more volume (steps of 0.02 in ln V), and the shape and atoms relaxed, in the same magnetic order, the pressure changes by +4.63 and −4.10 GPa, which is a bulk modulus of 218 GPa. Each 1% of volume changes a by 0.31% and c by 0.38%.", "The integral of the spin density's size, which is 0.21 μB per atom, changes by −19.48% when squeezed and by +22.99% when stretched, so d ln m/d ln V is 10.62. The net moment changes by −0.372 and +0.438 μB per formula unit.", "The remaining notes are on the crystal's structure and ground state.", "The magnetic order is undecided, since the lowest states are too close to rank with confidence. DFT often gives a metal weak moments that the real one lacks, so this one's may not be real.", "The moments vanish in a run with spin–orbit coupling, so the magnetic order that is given may exist only without it."]}, "run_times": {"this_property": ["r²SCAN relaxation in a fixed cell, 7 runs (10 atoms, 900 k-points, spin-polarised): from 17 s to 35 s (both of those: 1 step) on 16 vCPUs, summing to 2.9 min."]}}